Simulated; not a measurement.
{"material": "Fm-3m Pd(100) on I4/mcm Fe₂B(101)", "family": "joints between two conductors", "design": {"substrate": "Fe2B", "film": "Pd", "fit": 1}, "method": "One abrupt interface between two stoichiometric slabs in vacuum, at 0 K, with the film strained to the substrate. Indices are on the axes of each space group's standard setting. Each crystal was relaxed beforehand in r²SCAN+rVV10 in VASP. The learned potential PET-MAD ranked its faces and endings, and with D3 chose the arrangement, and but for magnetic metals and some other magnets set the film's thinning and inner displacements and each slab's far face, which DFT holds as they are. r²SCAN+rVV10 in our DFT code (PAW, 480 eV, dipole correction) relaxed up to 6 Å on each side of the interface, and the same atoms of each slab alone, for up to three pairs of endings. The values are those of the pair with the highest work of separation less the cost of its two cuts, which is the potential's less what the bare slabs gain in DFT.", "check_against_measurements": {"summary": "The works were compared with published values for 30 pairs. The 6 pairs of solid elements, whose values rest on estimated surface energies, were 0.27 J/m² off (root mean square), but the 24 of a metal on a carbide, nitride or boride, mostly measured as liquid drops and then raised by 28% (the median by which the solid metals' calculated surface energies exceed their liquids' measured surface tensions), were 1.3 J/m² too high on average, and their differences hardly beat predicting none (1.15 against 1.26 J/m²). The work functions of 41 faces, nearly all of elements, were 0.31 eV off, and 0.11 eV too low on average. Works between other compounds, and the distance, are unchecked. About a fifth of the library was added after this comparison: most of its magnets, ordered alloys and semimetals, every crystal of over 24 atoms, and those with Pr, Nd or a noble gas.", "properties": {"work of separation": {"bar": "missed, with an error in a change of 1.18 J/m², against a bar of 0.45 and 1.44 for predicting no change", "least_change_taken_as_resolved": "1.45 J/m²"}, "contact potential": {"bar": "missed, with an error in a change of 0.41 eV, against a bar of 0.30 and 0.82 for predicting no change", "least_change_taken_as_resolved": "0.45 eV"}}}, "warnings": ["Nothing tests how far the two crystals would react in time, or whether this interface could be grown. Other faces, endings or oxygen contents can give very different values."], "substrate": {"formula": "Fe2B", "space_group": "I4/mcm", "lattice_lengths_A": [5.081, 5.081, 4.226], "face": "(101)", "cells_in_the_ending": 1, "outer_planes_before_relaxing": "FeB, Fe at 0.5 Å, FeB at 1.8 Å, Fe at 2.2 Å", "on_the_relaxed_bare_face": "each element's outermost atom lies at a depth of 0.0 Å for Fe and 0.4 Å for B", "bare_work_function_eV": 4.23}, "film": {"formula": "Pd", "space_group": "Fm-3m", "lattice_lengths_A": [3.897, 3.897, 3.897], "face": "(100)", "cells_in_the_ending": 1, "outer_planes_before_relaxing": "Pd, Pd at 1.9 Å", "note": "The lattice lengths are the unstrained crystal's, and the bare levels the strained film's.", "bare_work_function_eV": 5.19}, "fit": "9 cells of Pd(100) on 4 of Fe₂B(101), with [02-1] along [1-1-1], in 67.2 Å² and 138 atoms; the film is strained by +3.4% and −5.0% in the plane and +1.8% along its normal", "values": {"work_of_separation_J_per_m2": 4.08, "shortest_distance_across_A": 2.13, "contact_potential_eV": 0.97}, "standard_errors": {}, "definitions": {"work_of_separation_J_per_m2": "The energy to part the interface into two relaxed slabs, with the film still strained.", "shortest_distance_across_A": "The shortest distance between an atom of the substrate and one of the film.", "contact_potential_eV": "The film's work function less the substrate's, on the bare faces that join."}, "search": ["the learned potential PET-MAD, with D3's dispersion, relaxed 32 placings, and has a work of separation of 4.74 J/m² for this one", "Fe₂B ends, before relaxing and in one cell of its face, in FeB, Fe at 0.5 Å, FeB at 1.8 Å, Fe at 2.2 Å", "the potential has no spin, and was given Cr in place of Fe", "in the search, ferromagnetic Fe₂B kept its bulk's structure throughout"], "other_endings": [], "bonding": "shortest distance across 2.13 Å (Pd–B, the film's atom first); contacts within 1.17 times their covalent radii and 0.7 Å of both atoms' shortest: Pd–B 6.0 per nm² at 2.13–2.22 Å, Pd–Fe 29.8 per nm² at 2.34–2.95 Å", "structure": {"cell_A": [[8.336, 0.0, 0.0], [2.142, 8.056, 0.0], [0.0, 0.0, 35.84]], "symbols": "Fe B Fe Fe B Fe Fe B Fe Fe B Fe Fe B Fe Fe B Fe Fe B Fe Fe B Fe Fe B Fe Fe B Fe Fe B Fe Fe B Fe Fe B Fe Fe B Fe Fe B Fe Fe B Fe Fe B Fe Fe B Fe Fe B Fe Fe B Fe Fe B Fe Fe B Fe Fe B Fe Fe B Fe Fe B Fe Fe B Fe Fe B Fe Fe B Fe Pd Pd Pd Pd Pd Pd Pd Pd Pd Pd Pd Pd Pd Pd Pd Pd Pd Pd Pd Pd Pd Pd Pd Pd Pd Pd Pd Pd Pd Pd Pd Pd Pd Pd Pd Pd Pd Pd Pd Pd Pd Pd Pd Pd Pd Pd Pd Pd Pd Pd Pd Pd Pd Pd", "substrate_atoms": 84, "positions_from_the_learned_potential_A": [[1.74, 3.48, 6.91], [1.72, 1.32, 7.18], [3.81, 1.86, 7.45], [3.81, 4.0, 8.54], [0.65, 0.5, 8.81], [1.7, 2.38, 9.08], [3.77, 1.83, 10.16], [4.82, 3.71, 10.43], [1.66, 0.21, 10.7], [1.66, 2.35, 11.79], [3.75, 2.88, 12.06], [3.73, 0.73, 12.32], [1.63, 0.18, 13.41], [2.68, 2.06, 13.68], [4.76, 2.59, 13.95], [3.69, 0.7, 15.03], [1.61, 1.24, 15.3], [2.66, 3.11, 15.57], [4.73, 2.56, 16.66], [0.54, 0.41, 16.93], [2.62, 0.94, 17.2], [2.82, 7.5, 6.91], [2.79, 5.35, 7.18], [4.88, 5.88, 7.45], [4.88, 8.03, 8.54], [1.72, 4.53, 8.81], [2.77, 6.41, 9.08], [4.84, 5.86, 10.16], [5.89, 7.73, 10.43], [2.74, 4.24, 10.7], [2.74, 6.38, 11.79], [4.82, 6.91, 12.06], [4.8, 4.76, 12.32], [2.7, 4.21, 13.41], [3.75, 6.09, 13.68], [5.83, 6.62, 13.95], [4.76, 4.73, 15.03], [2.68, 5.26, 15.3], [3.73, 7.14, 15.57], [5.8, 6.59, 16.66], [1.61, 4.44, 16.93], [3.69, 4.97, 17.2], [5.91, 3.48, 6.91], [5.89, 1.32, 7.18], [7.98, 1.86, 7.45], [7.98, 4.0, 8.54], [4.82, 0.5, 8.81], [5.87, 2.38, 9.08], [7.94, 1.83, 10.16], [8.99, 3.71, 10.43], [5.83, 0.21, 10.7], [5.83, 2.35, 11.79], [7.92, 2.88, 12.06], [7.9, 0.73, 12.32], [5.8, 0.18, 13.41], [6.85, 2.06, 13.68], [8.93, 2.59, 13.95], [7.86, 0.7, 15.03], [5.77, 1.24, 15.3], [6.82, 3.11, 15.57], [8.89, 2.56, 16.66], [4.7, 0.41, 16.93], [6.79, 0.94, 17.2], [6.98, 7.5, 6.91], [6.96, 5.35, 7.18], [9.05, 5.88, 7.45], [9.05, 8.03, 8.54], [5.89, 4.53, 8.81], [6.94, 6.41, 9.08], [9.01, 5.86, 10.16], [10.06, 7.73, 10.43], [6.9, 4.24, 10.7], [6.9, 6.38, 11.79], [8.99, 6.91, 12.06], [8.97, 4.76, 12.32], [6.87, 4.21, 13.41], [7.92, 6.09, 13.68], [10.0, 6.62, 13.95], [8.93, 4.73, 15.03], [6.85, 5.26, 15.3], [7.9, 7.14, 15.57], [9.96, 6.59, 16.66], [5.77, 4.44, 16.93], [7.86, 4.97, 17.2], [4.3, 5.49, 28.93], [3.39, 7.28, 26.97], [4.3, 5.5, 25.0], [3.44, 7.3, 23.05], [4.32, 5.49, 20.98], [3.48, 7.2, 18.56], [6.84, 4.6, 28.93], [5.93, 6.39, 26.97], [6.85, 4.6, 25.0], [5.93, 6.39, 23.01], [6.8, 4.57, 21.05], [6.03, 6.36, 19.02], [1.05, 3.7, 28.93], [8.47, 5.49, 26.97], [1.05, 3.71, 25.0], [8.46, 5.5, 23.04], [0.99, 3.69, 21.14], [8.56, 5.57, 19.27], [3.59, 2.81, 28.93], [2.68, 4.6, 26.97], [3.59, 2.81, 25.0], [2.7, 4.6, 23.03], [3.6, 2.78, 21.01], [2.54, 4.5, 19.12], [6.13, 1.91, 28.93], [5.22, 3.7, 26.97], [6.13, 1.92, 25.0], [5.2, 3.69, 23.01], [6.14, 1.93, 21.01], [5.18, 3.75, 18.91], [0.33, 1.02, 28.93], [7.76, 2.81, 26.97], [0.34, 1.02, 25.0], [7.73, 2.8, 23.06], [0.35, 1.04, 21.13], [7.68, 2.86, 18.9], [2.87, 0.12, 28.93], [1.96, 1.91, 26.97], [2.88, 0.12, 25.0], [1.98, 1.92, 23.03], [2.85, 0.09, 20.92], [1.82, 1.96, 19.12], [7.56, 7.28, 28.93], [4.5, 1.02, 26.97], [7.56, 7.29, 25.0], [4.49, 1.01, 22.99], [7.55, 7.32, 21.07], [4.59, 1.04, 18.92], [1.76, 6.39, 28.93], [7.04, 0.12, 26.97], [1.76, 6.39, 25.0], [7.04, 0.12, 23.05], [1.87, 6.4, 21.14], [7.24, 0.02, 19.21]], "relaxed_positions_A": [[1.74, 3.48, 6.91], [1.72, 1.32, 7.18], [3.81, 1.86, 7.45], [3.81, 4.0, 8.54], [0.65, 0.5, 8.81], [1.7, 2.38, 9.08], [3.77, 1.83, 10.16], [4.82, 3.71, 10.43], [1.66, 0.21, 10.7], [1.66, 2.35, 11.79], [3.75, 2.88, 12.06], [3.73, 0.72, 12.31], [1.63, 0.2, 13.42], [2.7, 2.09, 13.63], [4.77, 2.59, 13.95], [3.66, 0.71, 14.97], [1.56, 1.22, 15.34], [2.65, 3.1, 15.56], [4.71, 2.57, 16.66], [0.57, 0.44, 16.91], [2.7, 0.95, 17.1], [2.82, 7.5, 6.91], [2.79, 5.35, 7.18], [4.88, 5.88, 7.45], [4.88, 8.03, 8.54], [1.72, 4.53, 8.81], [2.77, 6.41, 9.08], [4.84, 5.86, 10.16], [5.89, 7.73, 10.43], [2.74, 4.24, 10.7], [2.74, 6.38, 11.79], [4.82, 6.91, 12.06], [4.8, 4.75, 12.31], [2.7, 4.23, 13.41], [3.77, 6.12, 13.64], [5.84, 6.62, 13.96], [4.73, 4.73, 14.97], [2.61, 5.25, 15.35], [3.67, 7.12, 15.59], [5.82, 6.62, 16.64], [1.71, 4.46, 16.88], [3.82, 5.08, 17.09], [5.91, 3.48, 6.91], [5.89, 1.32, 7.18], [7.98, 1.86, 7.45], [7.98, 4.0, 8.54], [4.82, 0.5, 8.81], [5.87, 2.38, 9.08], [7.94, 1.83, 10.16], [8.99, 3.71, 10.43], [5.83, 0.21, 10.7], [5.83, 2.35, 11.79], [7.92, 2.88, 12.06], [7.9, 0.72, 12.32], [5.8, 0.18, 13.4], [6.86, 2.06, 13.67], [8.94, 2.59, 13.98], [7.83, 0.69, 15.03], [5.74, 1.23, 15.28], [6.84, 3.1, 15.56], [8.95, 2.56, 16.78], [4.78, 0.45, 16.77], [6.8, 1.12, 17.14], [6.98, 7.5, 6.91], [6.96, 5.35, 7.18], [9.05, 5.88, 7.45], [9.05, 8.03, 8.54], [5.89, 4.53, 8.81], [6.94, 6.41, 9.08], [9.01, 5.86, 10.16], [10.06, 7.73, 10.43], [6.9, 4.24, 10.7], [6.9, 6.38, 11.79], [8.99, 6.91, 12.06], [8.97, 4.75, 12.32], [6.87, 4.21, 13.4], [7.93, 6.09, 13.67], [10.01, 6.61, 13.97], [8.91, 4.74, 15.04], [6.82, 5.26, 15.28], [7.94, 7.12, 15.57], [9.91, 6.57, 16.88], [5.8, 4.46, 16.82], [7.81, 4.92, 17.16], [4.32, 5.49, 28.92], [3.41, 7.28, 26.96], [4.32, 5.5, 24.99], [3.44, 7.3, 23.03], [4.3, 5.47, 20.91], [3.51, 7.26, 18.53], [6.86, 4.6, 28.92], [5.95, 6.39, 26.96], [6.86, 4.6, 24.99], [5.93, 6.38, 22.98], [6.81, 4.57, 21.04], [6.02, 6.34, 19.02], [1.06, 3.7, 28.92], [8.49, 5.49, 26.96], [1.07, 3.71, 24.99], [8.48, 5.51, 23.01], [1.05, 3.7, 21.11], [8.53, 5.59, 19.28], [3.6, 2.81, 28.92], [2.69, 4.6, 26.96], [3.61, 2.81, 24.99], [2.71, 4.61, 23.02], [3.62, 2.8, 20.96], [2.49, 4.47, 18.95], [6.15, 1.91, 28.92], [5.23, 3.7, 26.96], [6.15, 1.92, 24.99], [5.21, 3.69, 23.0], [6.14, 1.93, 20.98], [5.24, 3.74, 18.84], [0.35, 1.02, 28.92], [7.77, 2.81, 26.96], [0.35, 1.02, 24.99], [7.75, 2.81, 23.04], [0.36, 1.03, 21.11], [7.76, 2.86, 18.98], [2.89, 0.12, 28.92], [1.98, 1.91, 26.96], [2.89, 0.13, 24.99], [2.0, 1.92, 23.01], [2.87, 0.08, 20.91], [1.89, 1.91, 19.13], [7.57, 7.28, 28.92], [4.52, 1.02, 26.96], [7.58, 7.29, 24.99], [4.51, 1.01, 22.98], [7.57, 7.34, 21.05], [4.63, 0.98, 18.83], [1.78, 6.39, 28.92], [7.06, 0.12, 26.96], [1.78, 6.39, 24.99], [7.06, 0.13, 23.03], [1.89, 6.41, 21.1], [7.24, 0.04, 19.17]], "largest_force_eV_per_A": 0.062}, "run_times": ["structure search with the learned potential PET-MAD and D3 (138 atoms): 120 s on 16 vCPUs (AMD EPYC).", "r²SCAN+rVV10 relaxation of a slab in our DFT code, 3 runs (54 to 138 atoms): 37 to 1,823 s each on 16 vCPUs (AMD EPYC).", "r²SCAN+rVV10 single point of a slab in our DFT code (138 atoms): 1,077 s on 60 vCPUs (Intel Xeon).", "r²SCAN+rVV10 single point of a slab in our DFT code, 2 runs (54 to 84 atoms): 90 to 318 s each on 16 vCPUs (Intel Xeon).", "r²SCAN+rVV10 single point of a slab in our DFT code, with no result as it stopped with an error, 2 runs: 1,192 to 1,246 s each on 16 vCPUs (Intel Xeon)."]}